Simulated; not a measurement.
{"formula": "ScGeSi", "space_group": "Cmcm", "property": "relaxed structure and formation energy", "method": {"name": "r²SCAN", "program": "dft", "known_error": "On alloys and other crystals with few anions or none in our tests, it missed measured formation enthalpies by 0.05 eV per atom and volumes by 1.5% on average. Its competing phases and elements may have used any of our builds. Put on one zero, their energies agreed within 0.13 meV per atom in nine of ten, but about one magnetic run in fifty ended in another state."}, "notes": ["A learned potential took the relaxation's first steps, and DFT finished it. No distortion of lower symmetry was looked for, except any that an order of spins or orbitals brings, so the crystal may be unstable against one.", "The hull is built from a list of measured and predicted phases of these elements, in the same method. Most of those were relaxed by a learned potential and then loosely by DFT, which in a few left the potential's cell as it was.", "In our tests the cohesive energies of 22 transition metals missed by 0.4 eV per atom on average, and a compound carries its elements' errors in proportion.", "The states at the Fermi level are averaged over about 0.1 eV.", "The formation energy is relative to hcp Sc (ferromagnetic in r²SCAN, unlike the real metal; the moments lower that metal by about 40 meV per Sc atom), diamond Ge and diamond Si.", "Our list of phases has no other structure of this formula, so none was compared."], "structure": {"cell": {"a": 3.84, "b": 14.855, "c": 3.72}, "sites": [["Sc", "4c", 0, 0.1008, 0.25], ["Ge", "4c", 0, 0.7483, 0.25], ["Si", "4c", 0, 0.4502, 0.25]], "relaxed_in": "r²SCAN", "before_relaxation": {"source": "a calculated one from the Alexandria database", "space_group": "Cmcm", "cell": {"a": 3.876, "b": 14.726, "c": 3.736}, "sites": [["Sc", "4c", 0, 0.0994, 0.25], ["Ge", "4c", 0, 0.7479, 0.25], ["Si", "4c", 0, 0.448, 0.25]]}}, "values": {"formation_energy_eV_per_atom": -0.545, "energy_above_hull_meV_per_atom": 51, "cohesive_energy_eV_per_atom": 4.74, "band_gap_eV": 0.0, "states_at_fermi_level_per_eV_per_atom": 0.34, "unenhanced_sommerfeld_coefficient_mJ_per_K2_per_mol_of_atoms": 0.81, "density_g_per_cm3": 4.56, "volume_Å3_per_atom": 17.68, "magnetic_order": "none", "dimensions_of_bonding": 3, "is_polar": false, "nearest_neighbours_Å": {"Si–Si": 2.38, "Ge–Ge": 2.67, "Sc–Si": 2.78}, "neighbours": {"Sc": "6 Si (4 at 2.78 and 2 at 2.95 Å), 4 Ge at 2.91 Å and 2 Sc at 3.52 Å", "Ge": "4 Ge at 2.67 Å and 4 Sc at 2.91 Å", "Si": "2 Si at 2.38 Å (103° apart) and 6 Sc (4 at 2.78 and 2 at 2.95 Å)"}, "shortest_distances_of_other_pairs_Å": {"Ge–Si": 3.49}, "lowest_mixture_of_other_formulas": [{"formula": "ScGe", "space_group": "Cmcm", "share_of_atoms": 0.667, "formation_energy_eV_per_atom": -0.895, "structure_is_from": "the Materials Project"}, {"formula": "Si", "share_of_atoms": 0.333}], "energy_above_that_mixture_meV_per_atom": 51}, "notes_on_the_results": {"notes": ["The relaxed crystal is itself among the listed phases, one from Alexandria.", "No lower state came from starting with parallel spins."]}, "run_times": {"relaxation_and_ground_state": ["The learned potential PET-MAD, first guess at the structure, which DFT may not use (6 atoms): 13 s on 4 vCPUs (Intel Xeon).", "r²SCAN single point, 5 runs (6 atoms): from 5 s (320 k-points, light settings) to 14 s (100 k-points, spin-polarised) on 4 vCPUs, summing to 48 s.", "r²SCAN relaxation, 2 runs (6 atoms, 6 steps): 10 s (384 k-points) and 12 s (880 k-points) on 4 vCPUs (AMD EPYC).", "r²SCAN single point with band energies (6 atoms, 448 k-points, bands at 330 k-points): 21 s on 4 vCPUs (Intel Xeon Platinum 8488C).", "Together these used 6.9 vCPU-minutes."]}}